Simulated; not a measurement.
{"formula": "Rh2S3", "space_group": "Pbcn", "property": "relaxed structure and ground state", "method": {"name": "r²SCAN+D4", "program": "dft", "in_general": "The crystal is relaxed with density functional theory in a plane-wave PAW code, using r²SCAN+D4, with spin. That is r²SCAN, a meta-GGA functional, with the D4 correction for dispersion forces. DFT starts from a learned potential's guess (PET-MAD or PET-OMat) where that lies near the starting structure, and from the starting structure too where the guess goes far. A few collinear magnetic orders are tried wherever a moment survives, and the relaxation keeps the starting symmetry unless such an order lowers it. All this is at 0 K, for perfectly ordered crystals, without zero-point energy, spin–orbit coupling or a Hubbard U. D4 adds an attraction between pairs of atoms, whose strength goes by their elements, their numbers of neighbours and their estimated charges, and a term for triples. For many elements the pairs' strength can change abruptly with the number of neighbours, which put steps of up to 40 meV per atom in the energies of their measured crystals as we scaled the cells. Such steps turned up with Be, Na, Mg, K, Ca, Cr, Mn, Fe, Co, Ni, Rb, Sr, Tc, Ru, Pd, In, Sn, Cs, Ba, Eu, Re, Os, Tl and Pb, though seldom with some of them. Smaller ones, of up to about 7 meV per atom, also turned up with some of the other elements, most often Mo and W."}, "structure": {"cell": {"a": 8.48, "b": 5.985, "c": 6.141}, "sites": [["Rh", "8d", 0.1066, 0.2487, 0.0327], ["S", "4c", 0, 0.5481, 0.25], ["S", "8d", 0.1517, 0.1091, 0.3934]], "relaxed_in": "r²SCAN+D4", "starting_structure": "a measured one from the Crystallography Open Database", "before_relaxation": {"space_group": "Pbcn", "cell": {"a": 8.462, "b": 5.985, "c": 6.138}, "sites": [["Rh", "8d", 0.1065, 0.2483, 0.0338], ["S", "4c", 0, 0.5475, 0.25], ["S", "8d", 0.1518, 0.1094, 0.393]]}}, "values": {"volume_Å3_per_atom": 15.58, "density_g_per_cm3": 6.44, "formation_energy_eV_per_atom": -0.651, "band_gap_eV": 0.47, "least_direct_gap_eV": 0.47, "magnetic_order": "none"}, "measured": ["Measured at an unlisted temperature: a = 8.462 Å, b = 5.985 Å and c = 6.138 Å (Parthé et al., Acta Crystallographica, 1967; COD 9007492). The relaxed volume is 0.3% larger. In the measured cell, the relaxed fractional coordinates put every atom within 0.01 Å of its measured place."], "notes_on_the_results": {"notes": ["Relaxed Rh₂S₃: space group Pbcn, 20 atoms in the primitive cell, 15.58 Å³ per atom, 6.44 g/cm³", "Neighbours: Rh has 6 S at 2.30 to 2.41 Å [RhS₆ octahedron, angles 79 to 109°]. S1 has 4 Rh (2 at 2.30 and 2 at 2.41 Å). S2 has 4 Rh at 2.34 to 2.40 Å. The shortest Rh–Rh distance is 3.22 Å.", "Formation energy: −0.651 eV per atom, from fcc Rh (space group Fm-3m) and orthorhombic S₈ (space group Fddd).", "Magnetism: no moments survive from a start with parallel spins.", "Band gap (r²SCAN+D4): 0.47 eV, direct, at Γ."]}, "run_times": {"this_calculation": ["r²SCAN+D4 single point, 2 runs (20 atoms): 21 s (144 k-points) and 28 s (36 k-points, spin-polarised) on 4 vCPUs (AMD EPYC).", "r²SCAN+D4 single point (20 atoms, 192 k-points): 12 s on 16 vCPUs (Intel Xeon).", "r²SCAN+D4 relaxation (20 atoms, 72 k-points, 6 steps): 24 s on 16 vCPUs (AMD EPYC).", "r²SCAN+D4 single point with band energies (20 atoms, 72 k-points, bands at 107 k-points): 11 s on 16 vCPUs (AMD EPYC).", "r²SCAN+D4 single point with band energies (20 atoms, 72 k-points, bands at 11 k-points): 18 s on 4 vCPUs (AMD EPYC).", "Together these used 17 vCPU-minutes."]}}